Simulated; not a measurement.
{"formula": "Fe5CoSi2", "space_group": "P-4m2", "property": "magnetic ground state among collinear orders", "method": {"name": "r²SCAN", "program": "dft", "known_error": "On metals of V to Ni other than oxides and halides in our tests, it told rightly whether a magnet has a net moment or is an antiferromagnet in 82 of 96, made strong magnets' net moments 14% too large on average, and gave moments to 13 of 22 that have no magnetic order. Its competing phases and elements may have used one too. Put on one zero, their energies agreed within 0.13 meV per atom in nine of ten, but about one magnetic run in fifty ended in another state."}, "notes": ["The moments are spins alone, and a site's is that within a sphere whose radius is about 0.4 of its atom's shortest bond.", "A label such as Fe1 counts that element's sites, in the structure's order.", "Moments that are too large can reverse the polarisation's sign, as they do in iron.", "r²SCAN puts the magnetic metals Cr, Fe and Co too low in energy beside many of their compounds, so one that has been made can seem unstable, most of all where that element is among its competing phases.", "In our tests r²SCAN made most magnetic metals' net moments too large, a few by over half. A weak moment can be several times too large, and even a large one may not be real."], "caution": "Some of these results are doubtful; see the notes after them.", "values": {"magnetic_order": "ferromagnetic", "kind_of_order_is_decided_in_this_method": true, "net_moment_μB_per_formula_unit": 12.25, "magnetisation_T": 1.62, "site_moments_μB": {"Fe1": 2.09, "Fe2": 2.29, "Fe3": 1.93, "Fe4": 2.73, "Co": 1.18, "Si": -0.08}, "spin_polarisation_at_fermi_level_percent": -27, "list_of_orders": [{"order": "parallel spins", "energy_meV_per_magnetic_atom": 0}, {"order": "spins opposed in half of the Fe1–Fe4 pairs at 2.43 Å, half of the Co–Fe4 pairs at 2.43 Å and all of the Fe2–Fe3 pairs at 2.78 Å", "energy_meV_per_magnetic_atom": 189}, {"order": "spins opposed in half of the Fe1–Fe4 pairs at 2.43 Å and none of the Fe2–Fe3 pairs at 2.78 Å (0.1 μB on Co)", "energy_meV_per_magnetic_atom": 192}, {"order": "spins opposed in all of the Fe1–Fe4 pairs at 2.43 Å, none of the Co–Fe4 pairs at 2.43 Å and all of the Fe2–Fe3 pairs at 2.78 Å (1.4 μB on Co)", "energy_meV_per_magnetic_atom": 210}]}, "structure": {"cell": {"a": 3.98, "c": 5.56}, "sites": [["Fe", "1a", 0, 0, 0], ["Fe", "1b", 0.5, 0.5, 0], ["Fe", "1c", 0.5, 0.5, 0.5], ["Fe", "2g", 0, 0.5, 0.2495], ["Co", "1d", 0, 0, 0.5], ["Si", "2g", 0, 0.5, 0.7427]], "relaxed_in": "r²SCAN", "starting_structure": "a guess, made by putting other elements into another crystal's structure, and relaxing or resizing it with learned potentials"}, "ground_state": {"method": "r²SCAN", "program": "dft", "energy_above_hull_meV_per_atom": 11}, "notes_on_the_results": {"notes": ["By their coarse meshes of k-points, the list's energies can be several meV off.", "The polarisation is averaged over about 0.1 eV, and is negative since it favours the minority spin.", "This is the lowest state found from 28 collinear starts. The list's distances and energies, per Fe or Co atom, are from rougher runs with fewer k-points, on the structure relaxed from parallel spins. With the two compared states relaxed and with the full k-points, the best other state lies 163 meV per Fe or Co atom higher. The list leaves out further states, from +196 up."]}}